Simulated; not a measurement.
{"formula": "CsKCeBr6", "space_group": "P-31c", "property": "band gap", "method": {"name": "HSE06, without phonons or spin–orbit coupling, but for the values that name the coupling", "program": "dft", "known_error": "In our three tests on gaps that end in an empty f level, HSE06 without spin–orbit coupling lay 0 to 1.1 eV above the measured optical gap."}, "notes": ["HSE06's band edges were sought on its k-mesh, at points where the ground state's bands lie at or near their edges, and where its own levels pointed to a narrower gap. So a place that symmetry doesn't fix is usually taken from those bands, and is only rough.", "Coordinates of k are in the reciprocal axes of the conventional cell.", "The remaining notes are on the crystal's structure and ground state.", "r²SCAN leaves the 4f electron of trivalent Ce at the Fermi level, which can make an insulator a metal. A partly filled 4f shell has several states in r²SCAN, and a calculation can end in one that is up to 0.1 eV per atom above the lowest."], "caution": "The crystal's structure or ground state is in some doubt; see the notes after the results.", "structure": {"cell": {"a": 8.142, "c": 13.403}, "sites": [["Cs", "2b", 0, 0, 0], ["K", "2c", "1/3", "2/3", 0.25], ["Ce", "2d", "2/3", "1/3", 0.25], ["Br", "12i", 0.0438, 0.3998, 0.6294]], "relaxed_in": "r²SCAN+rVV10", "starting_structure": "a calculated one from the Alexandria database"}, "values": {"band_gap_eV": 2.67, "gap_type": "indirect", "valence_top_at": "near k = (0.6, −0.27, 0.33)", "conduction_bottom_at": "Γ", "least_direct_gap_eV": 2.7, "least_direct_gap_at": "near k = (0.6, −0.27, 0.33)", "band_gap_with_spin_orbit_eV": 2.57}, "ground_state": {"method": "r²SCAN+rVV10", "program": "dft", "energy_above_hull_meV_per_atom": 70, "band_gap_eV": 1.5, "magnetic_order": "none"}, "notes_on_the_results": {"notes": ["The gap with spin–orbit coupling is HSE06's, less the 0.10 eV that the coupling takes from the gap in r²SCAN on this structure.", "The remaining notes are on the crystal's structure and ground state.", "Its Ce comes out tetravalent, with no moment, which is doubtful in a compound without N, O, F or Cl: in our tests Ce was trivalent in all 30 such compounds that had a gap and a measured structure, though most of their formulas ask for that. So the real crystal, if it exists, may have moments on Ce, and then a narrower gap or none, whatever the method's usual error."]}, "run_times": {"this_property": ["HSE06 single point with band energies (18 atoms, 32 k-points, bands at 1 k-point): 2.7 min on 32 vCPUs (Intel Xeon).", "r²SCAN single point, 2 runs (18 atoms): 19 s (18 k-points) and 29 s (75 k-points) on 4 vCPUs (Intel Xeon).", "r²SCAN single point with band energies, 2 runs (18 atoms, 18 k-points): 10 s (bands at 17 k-points) and 14 s (bands at 31 k-points) on 16 vCPUs (Intel Xeon).", "r²SCAN+SOC single point with band energies (18 atoms, 18 k-points, with a search for the band edges over many further k-points): 17 s on 16 vCPUs (Intel Xeon).", "Together these used 1.7 vCPU-hours.", "Of these, the runs added for a study of the band edges with spin–orbit coupling (methods run: r²SCAN, r²SCAN+SOC) used 14 vCPU-minutes.", "A calculation may also rest on runs that weren't added for it."]}}